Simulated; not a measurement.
{"formula": "C15H12Cl2N2", "space_group": "P-1", "property": "orbital make-up of the electronic states", "method": {"name": "r²SCAN+rVV10, with Löwdin's projections of the states", "program": "our DFT code", "known_error": "In our tests on 61 crystals, our DFT code and VASP agreed within 0.05 eV on a centre and 1 point on a share nine times in ten, but another choice of orbitals often changes a share by 10 to 60% of itself, and typically moves a centre by 0.1 eV, or by 0.3 for an early metal's d and 0.7 for a metal's p."}, "notes": ["Our DFT code projects the states on free atoms' orbitals, made orthogonal by Löwdin's method, and our own script averages over energy, so counts and shares are approximate.", "A shell's centre is the mean energy of the middle 80% of its filled states, over all its element's atoms, and its marks are the means around their 10% and 90% points. Its count includes its share of the bonds, so a formally empty shell has one too.", "What a shell has below the lowest energy that is counted, as in the 2s bands of N, O and F, is left out, so its count can be short.", "Energies are from the valence-band top, and states are counted down to −12 eV. A shell may have gaps between its marks, so its centre is a mean and needn't be a level. Weight in a distant band can pull a mark far out, and the centre too.", "The shares of the highest filled and the lowest empty state are means over any states that are degenerate with them. Those within 0.3 eV can differ, since a flatter band nearby can outweigh that state.", "The rest of the states lies in shells that aren't named, such as most elements' outer s, or in no orbital, as between the atoms.", "The remaining notes are on the crystal's structure and ground state.", "In a crystal of molecules, the gap in r²SCAN+rVV10 was typically 35 to 45% narrower than by G₀W₀ in our tests."], "structure": {"cell": {"a": 6.19, "b": 10.031, "c": 10.618, "alpha": 83.29, "beta": 77.44, "gamma": 80.1}, "sites": [["C", "2i", 0.0192, 0.2986, 0.3819], ["C", "2i", 0.033, 0.0421, 0.7465], ["C", "2i", 0.0466, 0.1337, 0.8471], ["C", "2i", 0.0416, 0.185, 0.4686], ["C", "2i", 0.0609, 0.3202, 0.0213], ["C", "2i", 0.1324, 0.7354, 0.9726], ["C", "2i", 0.1411, 0.8286, 0.0574], ["C", "2i", 0.1567, 0.3962, 0.3751], ["C", "2i", 0.1953, 0.1692, 0.55], ["C", "2i", 0.243, 0.1883, 0.8405], ["C", "2i", 0.2477, 0.2811, 0.9278], ["C", "2i", 0.3096, 0.3824, 0.4551], ["C", "2i", 0.3272, 0.2707, 0.5453], ["C", "2i", 0.4263, 0.0335, 0.6828], ["C", "2i", 0.4759, 0.2646, 0.6422], ["H", "2i", 0.0376, 0.9365, 0.7875], ["H", "2i", 0.0613, 0.8932, 0.5285], ["H", "2i", 0.0645, 0.3935, 0.0877], ["H", "2i", 0.102, 0.6895, 0.68], ["H", "2i", 0.1263, 0.9279, 0.2851], ["H", "2i", 0.295, 0.8684, 0.0533], ["H", "2i", 0.3473, 0.7485, 0.4055], ["H", "2i", 0.3996, 0.3241, 0.921], ["H", "2i", 0.4106, 0.4617, 0.4495], ["H", "2i", 0.4325, 0.9444, 0.7521], ["H", "2i", 0.4411, 0.3603, 0.6876], ["H", "2i", 0.4305, 0.9807, 0.3976], ["N", "2i", 0.2193, 0.0483, 0.6342], ["N", "2i", 0.4385, 0.1539, 0.7443], ["Cl", "2i", 0.1344, 0.5398, 0.2672], ["Cl", "2i", 0.371, 0.6823, 0.8579]], "relaxed_in": "r²SCAN+rVV10", "starting_structure": "a measured one from the Crystallography Open Database"}, "values": {"filled_shells": {"C 2p": {"electrons_per_atom": 2.7, "centre_eV": -5.34, "lower_mark_eV": -9.4, "upper_mark_eV": -1.4}, "H 1s": {"electrons_per_atom": 0.7, "centre_eV": -6.01, "lower_mark_eV": -9.8, "upper_mark_eV": -3.4}, "N 2p": {"electrons_per_atom": 3.4, "centre_eV": -4.38, "lower_mark_eV": -9.0, "upper_mark_eV": -0.2}, "Cl 3p": {"electrons_per_atom": 5.1, "centre_eV": -3.71, "lower_mark_eV": -7.0, "upper_mark_eV": -2.0}}, "shares_within_0.3_eV_of_the_valence_band_top_percent": {"N 2p": 51, "C 2p": 36, "Cl 3p": 5, "H 1s": 3, "the rest": 5}, "shares_within_0.3_eV_of_the_conduction_band_bottom_percent": {"C 2p": 85, "H 1s": 5, "the rest": 9}, "shares_of_the_highest_filled_state_percent": {"N 2p": 53, "C 2p": 35, "Cl 3p": 4, "H 1s": 3, "the rest": 5}, "shares_of_the_lowest_empty_state_percent": {"C 2p": 84, "H 1s": 5, "the rest": 10}}, "ground_state": {"method": "r²SCAN+rVV10", "program": "our DFT code", "energy_above_hull_meV_per_atom": 295, "magnetic_order": "none"}, "run_times": {"this_property": ["Our DFT code, r²SCAN+rVV10 single point with density of states (62 atoms, 45 k-points, 360-point k-mesh for the density of states): 2.0 min on 16 vCPUs (AMD EPYC)."]}}